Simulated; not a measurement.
{"formula": "Y3AgSiSe7", "space_group": "P6_3", "property": "relaxed structure and formation energy", "method": {"name": "r²SCAN", "program": "dft", "known_error": "On compounds other than oxides and halides in our tests, it missed measured formation enthalpies by 0.06 eV per atom and volumes by 1.6% on average. Its competing phases and elements may have used any of our builds. Put on one zero, their energies agreed within 0.13 meV per atom in nine of ten, but about one magnetic run in fifty ended in another state."}, "notes": ["A learned potential took the relaxation's first steps, and DFT finished it. No distortion of lower symmetry was looked for, except any that an order of spins or orbitals brings, so the crystal may be unstable against one.", "The hull is built from a list of measured and predicted phases of these elements, in the same method. Most of those were relaxed by a learned potential and then loosely by DFT, which in a few left the potential's cell as it was.", "In our tests the cohesive energies of 22 transition metals missed by 0.4 eV per atom on average, and a compound carries its elements' errors in proportion.", "A label such as Se1 counts that element's sites, in the structure's order.", "Our list of phases has no other structure of this formula, so none was compared.", "r²SCAN puts Cu's and Ag's filled d levels too high, so such a compound's gap is typically 0.6 to 1.1 eV too narrow, and can close."], "structure": {"cell": {"a": 10.473, "c": 5.973}, "sites": [["Ag", "2a", 0, 0, 0], ["Y", "6c", 0.1333, 0.359, 0.0729], ["Si", "2b", "1/3", "2/3", 0.6674], ["Se", "2b", "1/3", "2/3", 0.2905], ["Se", "6c", 0.1049, 0.2746, 0.543], ["Se", "6c", 0.1044, 0.5813, 0.8213]], "relaxed_in": "r²SCAN", "before_relaxation": {"source": "a guess, made by putting other elements into another crystal's structure, and relaxing or resizing it with learned potentials", "space_group": "P6_3", "cell": {"a": 10.498, "c": 5.92}, "sites": [["Ag", "2a", 0, 0, 0], ["Y", "6c", 0.1287, 0.3577, 0.0595], ["Si", "2b", "1/3", "2/3", 0.6541], ["Se", "2b", "1/3", "2/3", 0.276], ["Se", "6c", 0.1011, 0.2742, 0.5372], ["Se", "6c", 0.1057, 0.5846, 0.8101]]}}, "values": {"formation_energy_eV_per_atom": -1.501, "energy_above_hull_meV_per_atom": 27, "cohesive_energy_eV_per_atom": 4.63, "band_gap_eV": 1.96, "gap_is_direct": false, "least_direct_gap_eV": 2.17, "density_g_per_cm3": 5.59, "volume_Å3_per_atom": 23.64, "magnetic_order": "none", "dimensions_of_bonding": 3, "is_polar": true, "nearest_neighbours_Å": {"Si–Se": 2.25, "Ag–Se": 2.53, "Y–Se": 2.91}, "neighbours": {"Ag": "3 Se at 2.53 Å, 2 Ag at 2.99 Å and 3 Y at 3.32 Å [AgSe₃ trigonal plane]", "Y": "8 Se at 2.91 to 3.26 Å and 1 Ag at 3.32 Å", "Si": "4 Se (1 at 2.25 and 3 at 2.29 Å) [SiSe₄ tetrahedron, angles 105 to 114°]", "Se1": "1 Si at 2.25 Å and 3 Y at 3.12 Å", "Se2": "1 Ag at 2.53 Å and 4 Y at 2.91 to 3.26 Å", "Se3": "1 Si at 2.29 Å and 3 Y (1 at 2.91, 1 at 3.00 and 1 at 3.22 Å)"}, "shortest_distances_of_other_pairs_Å": {"Y–Si": 3.73}, "lowest_mixture_of_other_formulas": [{"formula": "Y2Se3", "space_group": "Fddd", "share_of_atoms": 0.625, "formation_energy_eV_per_atom": -2.198, "structure_is_from": "the Materials Project"}, {"formula": "SiSe2", "space_group": "P2_1/c", "share_of_atoms": 0.219, "formation_energy_eV_per_atom": -0.526, "structure_is_by_analogy": true}, {"formula": "Ag8SiSe6", "space_group": "Pmn2_1", "share_of_atoms": 0.156, "formation_energy_eV_per_atom": -0.249, "structure_is_from": "Alexandria"}], "energy_above_that_mixture_meV_per_atom": 27}, "notes_on_the_results": {"notes": ["Through its 3 Se, Ag shares edges with 3 Y, and corners with 6 Y. Through its 8 Se, Y shares faces with 2 Y, edges with 1 Ag, 4 Y and 1 Si, and corners with 2 Ag, 6 Y and 2 Si. Through its 4 Se, Si shares edges with 3 Y, and corners with 6 Y.", "The formation energy is relative to fcc Ag, hcp Y (ferromagnetic in r²SCAN, unlike the real metal; the moments lower that metal by about 40 meV per Y atom), diamond Si and trigonal Se.", "The SiSe₂ in the mixture lies 9 meV per atom below a measured form, which is in space group Ibam (COD 2107125).", "The relaxed crystal is itself among the listed phases, one built by analogy with a form of Nd₃AgSiSe₇.", "No moments survive from a start with parallel spins.", "The band gap is indirect, from a point near k = (0, 0, 0.29) to K. The least direct gap lies at a point near k = (0.33, 0.17, 0). Here k is in the reciprocal axes of the conventional cell."]}, "run_times": {"relaxation_and_ground_state": ["The learned potential PET-MAD, first guess at the structure, which DFT may not use (24 atoms): 11 s on 4 vCPUs (AMD EPYC).", "r²SCAN single point (24 atoms, 36 k-points, spin-polarised): 57 s on 4 vCPUs (AMD EPYC).", "r²SCAN single point (24 atoms, 112 k-points): 16 s on 16 vCPUs (AMD EPYC).", "r²SCAN relaxation (24 atoms, 36 k-points, 6 steps): 23 s on 16 vCPUs (AMD EPYC).", "r²SCAN single point with band energies, 2 runs (24 atoms, 36 k-points): 16 s (bands at 22 k-points) and 32 s (bands at 37 k-points) on 16 vCPUs (AMD EPYC).", "Together these used 28 vCPU-minutes."]}}